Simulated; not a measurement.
{"formula": "Ba2Pt6SiAs", "space_group": "R-3m", "property": "electric field gradients and quadrupole couplings", "method": {"name": "r²SCAN", "program": "dft", "known_error": "In our tests on 74 crystals, 83 quadrupole couplings of various elements lay typically 10% from the measured ones, and within 25% four times in five, though small ones can be far off."}, "notes": ["The gradients are for atoms at rest. Vzz is the tensor's principal value of largest size. A coupling is the size of eQVzz/h, for the isotope's tabulated quadrupole moment Q (Stone, IAEA, INDC(NDS)-0833, 2021).", "Spin–orbit coupling is left out, which can move the gradients at and beside Pt. In our tests it moved some heavy elements' by next to nothing, and Bi's in Bi₂Se₃ by over half."], "caution": "Some of these results are doubtful; see the notes after them.", "structure": {"cell": {"a": 6.709, "c": 16.377}, "sites": [["Ba", "6c", 0, 0, 0.2888], ["Pt", "18h", 0.135, 0.865, 0.1137], ["Si", "3a", 0, 0, 0], ["As", "3b", 0, 0, 0.5]], "relaxed_in": "r²SCAN", "starting_structure": "a calculated one from the Alexandria database"}, "values": {"sites": {"Ba": {"Vzz_1e21_V_per_m2": -6.98, "asymmetry": 0.0, "isotope": "137Ba", "quadrupole_coupling_size_MHz": 39.8, "highest_NQR_line_MHz": 19.9}, "Pt": {"Vzz_1e21_V_per_m2": null}, "Si": {"Vzz_1e21_V_per_m2": -4.09, "asymmetry": 0.0}, "As": {"Vzz_1e21_V_per_m2": -1.45, "asymmetry": 0.0, "Vzz_axis": "along c", "isotope": "75As", "quadrupole_coupling_size_MHz": 10.9, "highest_NQR_line_MHz": 5.45}}}, "ground_state": {"method": "r²SCAN", "program": "dft", "energy_above_hull_meV_per_atom": 47, "magnetic_order": "none"}, "notes_on_the_results": {"notes": ["In 10²¹ V/m², Vzz comes out as +19.8 (asymmetry 0.80) at Pt. That isn't given as a value, since it's what is left of large parts that cancel, on which our codes have disagreed.", "By Löwdin's projections, As's p orbital along the axis of Vzz holds 1.27 electrons, and the two across it 1.22 each on average. These counts move charge from anions to cations, so they compare only between sites with like neighbours, and to about 0.03 electron. In our tests an imbalance of under 0.2 electron followed the gradient poorly.", "At Ba and Si, a coarser mesh of k-points may change the gradient by up to a quarter, or by 0.04 × 10²¹ V/m² where it is small."]}, "run_times": {"this_property": ["r²SCAN single point with electric field gradients, 2 runs (10 atoms): 15 s (1,024 k-points) and 18 s (12×12×12 k-mesh) on 16 vCPUs (AMD EPYC).", "r²SCAN single point (10 atoms, 432 k-points): 28 s on 4 vCPUs (AMD EPYC).", "Together these used 11 vCPU-minutes."]}}